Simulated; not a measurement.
{"formula": "K4ZnBi2", "space_group": "C222_1", "property": "refractive index and optical absorption", "method": {"name": "r²SCAN+rVV10 by independent particles, moved to HSE06's gap, without excitons, local fields, phonons or spin–orbit coupling", "program": "dft", "known_error": "In our test on PbTe, whose gap spin–orbit coupling nearly closes, this method falsely made it a solar cell of 28% efficiency."}, "notes": ["If p, d or f levels of Bi form a band edge, spin–orbit coupling mixes them, which can brighten a weak or forbidden transition, though not one that parity forbids.", "The onsets share the error of HSE06's gap. In our tests on 56 compounds of Tl, Pb or Bi, HSE06 without spin–orbit coupling missed the measured gap by 0.5 eV on average, and was usually too wide.", "The remaining notes are on the crystal's structure and ground state.", "The ground state's two gaps alone don't show whether spin–orbit coupling has inverted the bands.", "Without spin–orbit coupling, the gap in r²SCAN+rVV10 of a compound of Pb, Bi or Po can be far wider than the real one, as it is in PbTe and Bi₂Te₃.", "With spin–orbit coupling a gap in r²SCAN+rVV10 is usually too narrow, unless the bands are inverted, so it needn't be nearer the real one than the gap without."], "caution": "Some of these results are doubtful; see the notes after them.", "values": {"refractive_index_at_long_wavelengths": 2.7, "electronic_permittivity": 7.29, "refractive_index_at_589_nm": 3.68, "refractive_index_at_589_nm_by_polarisation": {"along a": 3.07, "along b": 2.86, "along c": 4.81}, "birefringence_at_long_wavelengths": 0.72, "birefringence_at_589_nm": 1.941, "abbe_number": null, "onset_of_direct_absorption_at_1_per_μm_eV": 1.5, "onset_above_band_gap_eV": 0.52, "onset_of_direct_absorption_at_10_per_μm_eV": 1.97, "direct_absorption_at_589_nm_per_μm": 17, "efficiency_of_an_ideal_solar_cell_0.5_μm_thick_by_direct_absorption_percent": 19.3}, "structure": {"cell": {"a": 6.237, "b": 10.455, "c": 17.098}, "sites": [["K", "4a", 0.1148, 0, 0], ["K", "4b", 0, -0.0011, 0.25], ["K", "8c", 0.1035, 0.3352, 0.8954], ["Zn", "4b", 0, 0.3353, 0.25], ["Bi", "8c", 0.1127, 0.326, 0.107]], "relaxed_in": "r²SCAN+rVV10", "starting_structure": "a measured one from the Crystallography Open Database"}, "ground_state": {"method": "r²SCAN+rVV10", "program": "dft", "energy_above_hull_meV_per_atom": 0, "magnetic_order": "none"}, "notes_on_the_results": {"notes": ["Spin–orbit coupling takes much of HSE06's gap, so this spectrum, which lacks it, may be far from the real one.", "Every transition is moved up by 0.08 eV, which makes the least direct gap 0.98 eV, as in HSE06. That is also its band gap.", "The transition across r²SCAN+rVV10's least direct gap, at Γ, is weak: its Kane energy 2|p|²/m is 0.02 eV, as a mean over polarisations (0.00 along a, 0.00 along b and 0.07 along c). The first transition at that point whose mean Kane energy is 1 eV or more lies 0.53 eV higher.", "Direct absorption that is under 1 per μm, but can still matter in a thick piece, begins at the least direct gap of 0.98 eV.", "The polarisations' onsets lie close together: their spread, from where one reaches 1 per μm to where all do, is 0.02 eV.", "Up to 8 eV, the mean ε₂, smoothed, has a peak of 14 at 2.7 eV.", "Light of 589 nm lies above the direct gap, so the index there is the real part of a complex one, which we haven't tested and which can change fast with the wavelength. The mean index rises by 0.0956 from 656 to 486 nm, for an Abbe number of 28.1, which doesn't count, since the crystal absorbs at or near those wavelengths.", "Sunlight (AM1.5G) offers 49.5 mA/cm² above the band gap of 0.98 eV, of which a film 500 nm thick on a mirror, with no reflection at its front, absorbs 31.1. With only the radiative loss of a perfect absorber with that gap, a film's efficiency would be 19.3%.", "Spin–orbit coupling, which is left out, narrows the least direct gap by 0.42 eV, and may move the onsets by as much. A solar cell's efficiency could be far from this one.", "Spin–orbit coupling may invert these bands, which would make this spectrum's edge false."]}, "run_times": {"this_property": ["HSE06 single point with band energies (14 atoms, 30 k-points, bands at 5 k-points): 41 s on 32 vCPUs (AMD EPYC).", "r²SCAN+rVV10 single point with independent-particle optics, 2 runs (14 atoms, 60 k-points): 83 s (1 k-point for the optics, 25 empty bands) and 26 min (93 empty bands) on 4 vCPUs (AMD EPYC).", "Together these used 2.2 vCPU-hours."]}}